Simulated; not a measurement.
{"formula": "Ba3GaBi3", "space_group": "Cmce", "property": "band gap", "method": {"name": "HSE06, without phonons or spin–orbit coupling, but for the values that name the coupling", "program": "dft", "known_error": "In our tests on 27 semiconductors to which it gave under 1 eV, HSE06 missed the measured gap by 0.2 eV on average."}, "notes": ["The change that spin–orbit coupling makes to the gap is from HSE06 made self-consistent with it.", "In our tests on 16 gaps under 4 eV, HSE06 with the coupling was 0.2 eV narrower than measured on average, and it can be 1 eV narrower in an ionic crystal.", "The remaining notes are on the crystal's structure and ground state.", "The ground state's band edges weren't searched for again with spin–orbit coupling, so its gap with that may be too wide. The ground state's two gaps alone don't show whether spin–orbit coupling has inverted the bands."], "caution": "Some of these results are doubtful; see the notes after them.", "structure": {"cell": {"a": 21.532, "b": 7.276, "c": 14.325}, "sites": [["Ba", "8f", 0, 0.197, 0.1421], ["Ba", "16g", 0.1729, 0.2031, 0.873], ["Ga", "8d", 0.413, 0, 0], ["Bi", "8f", 0, 0.2044, 0.394], ["Bi", "16g", 0.1607, 0.2079, 0.6225]], "relaxed_in": "r²SCAN+rVV10", "starting_structure": "a calculated one from the Alexandria database"}, "values": {"band_gap_eV": 0.42, "gap_type": "direct", "valence_top_at": "Γ", "conduction_bottom_at": "Γ", "least_direct_gap_eV": 0.42, "band_gap_with_spin_orbit_eV": 0.0}, "ground_state": {"method": "r²SCAN+rVV10", "program": "dft", "energy_above_hull_meV_per_atom": 0, "band_gap_eV": 0.21, "band_gap_with_spin_orbit_eV": 0.13, "magnetic_order": "none"}, "notes_on_the_results": {"notes": ["With the coupling, any gap is under 0.05 eV."]}, "run_times": {"this_property": ["HSE06 single point with band energies, 4 runs (28 atoms): from 45 s (6 k-points, bands at 2 k-points) to 69 s (10 k-points, bands at 5 k-points) on 32 vCPUs (AMD EPYC), summing to 3.6 min.", "HSE06+SOC single point with band energies, 2 runs (28 atoms, 10 k-points): 6.2 min (bands at 1 k-point) and 14 min (bands at 5 k-points) on 32 vCPUs (AMD EPYC).", "Together these used 13 vCPU-hours."]}}